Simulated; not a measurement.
{"formula": "V2CoRh", "space_group": "P4/mmm", "property": "a calculation that gave no result", "of": {"calculation": "the spins' linear response", "settings": {"transition": "Néel", "functional": "r2SCAN"}}, "method": {"name": "the spins' linear response, for the crystal as relaxed in r²SCAN", "program": "dft"}, "notes": ["The remaining notes are on the crystal's structure and ground state.", "r²SCAN puts the magnetic metals Cr, Fe and Co too low in energy beside many of their compounds, so one that has been made can seem unstable, most of all where that element is among its competing phases.", "r²SCAN can give a metal moments that are too large, or that the real one lacks, and can choose the wrong order."], "structure": {"cell": {"a": 2.704, "c": 6.916}, "sites": [["V", "2g", 0, 0, 0.2363], ["Co", "1c", 0.5, 0.5, 0], ["Rh", "1d", 0.5, 0.5, 0.5]], "relaxed_in": "r²SCAN", "starting_structure": "a calculated one from the Alexandria database"}, "ground_state": {"method": "r²SCAN", "program": "dft", "energy_above_hull_meV_per_atom": 79, "magnetic_order": "antiferromagnetic"}, "notes_on_the_results": {"notes": ["The calculation in r²SCAN gave no ordering temperature. The response couldn't be completed, as happens where a moment dies on the finer mesh or the state is unstable, so there are no values."]}, "run_times": {"this_calculation": ["r²SCAN single point (8 atoms, 150 k-points, spin-polarised, light settings): 10 s on 4 vCPUs (Intel Xeon).", "r²SCAN single point with exchange couplings, stopped by an error (8 atoms, 1,183 k-points, spin-polarised): 8.3 min on 16 vCPUs (Intel Xeon).", "Together these used 2.2 vCPU-hours."]}}